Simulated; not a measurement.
{"formula": "Nb3Si", "space_group": "P4_2/n", "property": "Bader charges", "method": {"name": "r²SCAN, with Bader's analysis of the density", "program": "our DFT code", "known_error": "In our tests on over 100 crystals, our DFT code's and VASP's mean charges of an element differed by 0.01 e in the median, and by about 0.3 e at most, in perchlorates, where our DFT code's match a calculation with all the electrons."}, "notes": ["Sites are numbered by element in the order of the structure's list, and are given only where an element's atoms differ by 0.05 e or more.", "A Bader charge is not an oxidation state: in a salt it's usually smaller, and in an alloy it also counts how the atoms share the space.", "Our own script averages the atoms' charges, and gives any maximum of the density on a bond between two like atoms of a non-metal or metalloid to those atoms.", "Electrons between the atoms, as in an electride, count as an atom's unless the density has a maximum there."], "structure": {"origin_choice": 2, "cell": {"a": 10.227, "c": 5.206}, "sites": [["Nb", "8g", 0.0363, 0.5602, 0.2351], ["Nb", "8g", 0.1042, 0.2336, 0.0239], ["Nb", "8g", 0.153, 0.6652, 0.7158], ["Si", "8g", 0.0443, 0.2217, 0.5303]], "relaxed_in": "r²SCAN", "starting_structure": "a measured one from the Crystallography Open Database"}, "values": {"mean_charges_e": {"Nb": 0.51, "Si": -1.52}, "charges_of_unlike_sites_e": {"Nb1": 0.44, "Nb2": 0.65, "Nb3": 0.42}, "mean_basin_volumes_Å3": {"Nb": 16.6, "Si": 18.3}}, "ground_state": {"method": "r²SCAN", "program": "our DFT code", "energy_above_hull_meV_per_atom": 11, "magnetic_order": "none"}, "run_times": {"this_property": ["Our DFT code, r²SCAN single point with Bader charges (32 atoms, 160 k-points): 31 s on 16 vCPUs (AMD EPYC)."]}}